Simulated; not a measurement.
{"formula": "TiVNi6", "space_group": "P-6m2", "property": "magnetocrystalline anisotropy and orbital moments", "method": {"name": "r²SCAN with spin–orbit coupling, in the projected form, by second variation, summed by tetrahedra", "program": "dft", "known_error": "On 20 ferromagnetic metals in our tests, given their measured structures and orders, it had the measured easy direction for 16 and the anisotropy constant within a factor of two for 10, but another order can reverse its sign. r²SCAN has no unique form for spins that can tilt. On 60 random magnets with small cells, in the DFT code but with smearing, older PAW data and coarser k-meshes, the spin–orbit part in its multicollinear form, which we trust less, differed from the projected form's by a median of 21%, and had the other sign for 6. In the projected form, second variation came within 10% of self-consistent runs for 56 of the 58 of those that had both."}, "notes": ["The anisotropy is for 0 K, and includes the dipolar energy. We haven't tested the orbital moments against measurements.", "An element's sites are numbered as they come in the structure.", "The remaining notes are on the crystal's structure and ground state.", "r²SCAN can give a metal moments that are too large, or that the real one lacks, and can choose the wrong order."], "values": {"anisotropy_constant_MJ_per_m3": -0.093, "anisotropy_energy_meV_per_magnetic_atom": -0.052, "easy_plane_at_right_angles_to": "c", "direction_is_clear_of_the_k_point_error": true, "spin_magnetisation_T": 0.13, "orbital_moments_μB": {"spins along c": {"V": -0.017, "Ni1": 0.003, "Ni2": -0.004}, "spins along a": {"V": 0.006, "Ni1": 0.004, "Ni2": -0.001}}}, "structure": {"cell": {"a": 4.998, "c": 4.119}, "sites": [["Ti", "1a", 0, 0, 0], ["V", "1d", "1/3", "2/3", 0.5], ["Ni", "3j", 0.5012, 0.4988, 0], ["Ni", "3k", 0.8289, 0.1711, 0.5]], "relaxed_in": "r²SCAN", "starting_structure": "a calculated one from the Alexandria database"}, "ground_state": {"method": "r²SCAN", "program": "dft", "energy_above_hull_meV_per_atom": 20, "magnetic_order": "ferromagnetic"}, "notes_on_the_results": {"notes": ["Spin–orbit coupling is added to the collinear state by second variation. In r²SCAN the spin moments within atomic spheres are V 0.60, Ni1 0.09 μB.", "The spins lie in the plane at right angles to c. Along c they cost 0.052 meV per magnetic atom more, so K = −0.093 MJ/m³, to within about 0.035 from the k-points and how they are summed.", "In meV per magnetic atom, the energy along a less that along c is made of −0.049 from spin–orbit coupling in second variation with smearing, −0.004 from removing the smearing and +0.001 from the dipolar fields between the atoms (without a sample's shape). Half the change in each element's spin–orbit energy is Ti +0.001, V +0.035, Ni −0.085. That splits what two elements cause together equally between them, and would add up to the first part if second order were exact.", "Orbital moments are means over a site's atoms, projected on orthogonalised (Löwdin) atomic orbitals, in second variation, and positive where parallel to the atom's spin.", "The anisotropy field 2|K|/M would be 1.86 T, but no field, magnetic hardness or energy product is given as a value where μ₀M is under 0.2 T.", "The dipolar part is summed over the spin density of the run without spin–orbit coupling. It leaves out each atom's field on itself, taking an atom to be all the points that lie nearest to it.", "In its projected form, r²SCAN sees the spin density only along the direction that is being tested, so a tilt of the spins away from that direction has no exchange field.", "The finest k-mesh has 4,608 points. The directions' energies are summed on it by tetrahedra, which have no smearing but converge more slowly with the k-mesh. The density, the spin and orbital moments and the elements' shares have a Gaussian smearing of 0.1 eV. The PAW data and the cutoff, of 528 eV, are the defaults of the DFT code."]}, "run_times": {"this_property": ["r²SCAN single point (8 atoms, 576 k-points, spin-polarised): 30 s on 4 vCPUs (Intel Xeon).", "NumPy and SciPy, dipolar sum over the spin density: 4 s on 4 vCPUs (Intel Xeon).", "r²SCAN single point with force-theorem magnetic anisotropy, continued from the converged state (8 atoms, 576 k-points, 4,608-point k-mesh for the non-self-consistent bands, spin-polarised): 5.0 min on 4 vCPUs (Intel Xeon).", "Together these used 22 vCPU-minutes."]}}